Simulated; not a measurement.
{"series": "CH3C(CH2)N* → CH3CN* + CH2* on CoSi₂(111)", "what_changes": "the layer that covers the face", "about": "These values are gathered from the members' own records, and the series may have further members that aren't given here. A pair of members is compared in the methods that have both. The methods disagree on it if two put it in opposite orders, each by more than any stated margin, and it's otherwise too close to tell if one is within that margin. Signs are counted likewise. A percentage is null where the mean size is within the margin. Agreement between methods doesn't show that they're right.", "quantities": [{"quantity": "the top above the reactants, in eV", "methods_and_checks": ["Plane-wave PAW DFT. rev-vdW-DF2 made the structures and vibrations, from starts that learned potentials proposed, and r²SCAN+rVV10, optB88-vdW and RPBE are single points on those structures. optB88-vdW is close kin to rev-vdW-DF2, so their agreement shows little. RPBE has no dispersion, so it binds large fragments too weakly, to the slab and to each other. A star marks what is adsorbed. Energies are electronic, with no zero-point energy unless they say so. PET-MAD ran with D3 dispersion. A covered cell keeps its whole layer, and no barrier to getting through that is counted. Against 15 barriers of small molecules on Ru, Rh, Ir and NiAl, derived from measurements (three are those of functionals that match molecular beams, one of them RPBE), the mean absolute error was 0.41 eV (46% of the mean size) in rev-vdW-DF2, 0.50 (55%) in r²SCAN+rVV10, 0.35 (39%) in optB88-vdW and 0.16 (18%) in RPBE. On average rev-vdW-DF2 put the 7 from the gas 0.56 eV (77%) too low, the 5 splittings on the surface 0.29 eV (31%) too low and the 3 recombinations 0.28 eV (22%) too high. In rev-vdW-DF2, 29 differences between them of over 0.2 eV (0.87 on average) were 58% off, and 86% had the right sign. So rev-vdW-DF2 missed our pass mark (0.2 eV and 25%, with differences under 50% off and 85% right in sign). RPBE met it. Trends between faces are barely tested. No measured case had a halogen, a precursor or a large ligand, or was on Mo or a silicide. That check is of clean faces. Among spectators only two values were checked, water's binding among O on Ru and CO's barrier to burning among O on Rh (with 0.44 of a layer, against the measured 0.5), and the mean absolute error was 0.18 eV (20% of the mean size) in rev-vdW-DF2, 0.33 (37%) in r²SCAN+rVV10, 0.18 (21%) in optB88-vdW and 0.27 (30%) in RPBE. These are too few for a pass."], "members": [{"member": "none", "rev-vdW-DF2": 1.59, "r²SCAN+rVV10": 1.54, "optB88-vdW": 1.67, "RPBE": 1.7}, {"member": "Co*, 3 in the cell, or 2.7 a nm²", "note": "Its own record lists doubts.", "rev-vdW-DF2": 1.35, "r²SCAN+rVV10": 1.61, "optB88-vdW": 1.33, "RPBE": 1.19}, {"member": "N*, 6 in the cell, or 5.4 a nm²", "note": "Its own record lists doubts. ", "rev-vdW-DF2": 2.62, "r²SCAN+rVV10": 2.91, "optB88-vdW": 2.57, "RPBE": 2.44}, {"member": "Si*, 18 in the cell, or 16.1 a nm²", "rev-vdW-DF2": 1.89, "r²SCAN+rVV10": 2.04, "optB88-vdW": 1.87, "RPBE": 2.0}], "agreement": {"margin": 0.05, "all methods but RPBE": {"on_each_member's_sign": {"agree": 4, "disagree": 0}, "on_each_pair's_order": {"agree": 5, "disagree": 1}}, "all methods": {"on_each_member's_sign": {"agree": 4, "disagree": 0}, "on_each_pair's_order": {"agree": 5, "disagree": 1}}, "r²SCAN+rVV10 against rev-vdW-DF2": {"on_each_member's_sign": {"agree": 4, "disagree": 0}, "on_each_pair's_order": {"agree": 5, "disagree": 1}, "mean_difference": 0.163, "mean_absolute_difference_as_percent_of_the_mean_size": 10.1, "mean_absolute_difference_in_changes_between_members_as_percent_of_their_mean_size": 27.5}, "optB88-vdW against rev-vdW-DF2": {"on_each_member's_sign": {"agree": 4, "disagree": 0}, "on_each_pair's_order": {"agree": 6, "disagree": 0}, "mean_difference": -0.0025, "mean_absolute_difference_as_percent_of_the_mean_size": 2.3, "mean_absolute_difference_in_changes_between_members_as_percent_of_their_mean_size": 9.5}, "RPBE against rev-vdW-DF2": {"on_each_member's_sign": {"agree": 4, "disagree": 0}, "on_each_pair's_order": {"agree": 6, "disagree": 0}, "mean_difference": -0.03, "mean_absolute_difference_as_percent_of_the_mean_size": 7.5, "mean_absolute_difference_in_changes_between_members_as_percent_of_their_mean_size": 27.7}}}]}